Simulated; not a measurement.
{"about": "The threshold displacement energy is the least kinetic energy that one atom of a crystal has to be given for a defect to be left behind. It decides which ions and electrons damage the crystal in plasma etching, ion implantation and electron microscopy, and it depends strongly on the direction of the kick.", "case": "Ge, bonded to 4 Si, in SiGe (zinc blende structure), kicked in one direction (random direction 6, along [0.17 −1 0.01], 48° from pointing at a bonded neighbour)", "series": ["Displacing Ge, bonded to 4 Si, in SiGe (zinc blende structure), as the kick's direction (indexed in cubic axes) changes", "Displacing an atom X, bonded to 4 A, in crystals AX of the zinc blende structure, with the kick's direction fixed (random direction 6, along [0.17 −1 0.01], 48° from pointing at a bonded neighbour), as the crystal changes"], "method": "Born–Oppenheimer molecular dynamics in r²SCAN, in VASP (plane waves to 300 eV, the PAW files Si, Ge, one mean-value k-point, no spin, and Gaussian smearing of 0.1 eV), in a cell of 144 atoms at the lattice constants of r²SCAN. One atom of the relaxed crystal is given the kick, and our own velocity Verlet integrator moves the atoms on VASP's forces. Friction on the half of the atoms that lie farthest from the kick stands in for the rest of the crystal. A trajectory ends once every atom is back on a site of its own element, though not necessarily its first one, or once the damage has stopped changing. What is left is then relaxed, and counts as damage if an atom is still out of place and the cell lies over 0.5 eV above the perfect one. The kick is raised in strides of 20%, or more while no atom gets far, and the first stride that leaves damage is halved. Where an atom first went over 1.8 bonds and came back, at under two thirds of the threshold, the kicks 9.5% on either side are tried too. This ordered crystal stands in for the alloy in chips, which is random.", "limits": "The nuclei are classical and start at rest, with no thermal or zero-point motion, which would blur the threshold. The electrons stay in their lowest state without spin, so excited states and doping play no part. The cell as a whole is neutral, though a vacancy and an interstitial in it can take opposite charges. Damage counts as lasting if it's still there at the end, however small the barrier to its healing, so much of it may not survive at room temperature. A stronger kick doesn't always leave more damage, and a narrow window of damage can be missed between the kicks that were tried, or below them.", "tests_of_the_method": "The cell's size, the friction and the rules for ending a trajectory were tested without DFT, on 180 thresholds in eight classical models of Si, diamond, SiC, GaN, CdTe, quartz and MgO, against longer runs in cells of about 4,000 atoms with no friction, and with the damage relaxed in both. Of the thresholds for any damage, 60% were the same and 86% within 20%, but 8% differed by over a factor of 1.5, and those for a vacancy and an interstitial did about as well. In the same models a search in steps of 9.5% found a lower window of damage in a tenth of the cases, a median 30% lower. The PAW files' errors at short range are from two free atoms' energy in r²SCAN, in VASP at 400 eV, less that with all electrons, in PySCF. Of 24 relaxed vacancy–interstitial pairs that were drawn at random (in Al2O3, AlN, GaAs, Ge, MgO, Si3N4, SiC, SiGe, SiO2), and run for 0.5 ps at about 250 K, 24 lasted. ", "lab_check": "In tetrahedral semiconductors this method passed its check against measurements. It sets r²SCAN's least threshold for a vacancy and an interstitial, over 10 to 16 directions, against one study's least threshold for each atom, as measured by irradiation with electrons: Si in Si, 10.4 against 12.9 eV (−19%, Loferski and Rappaport, Phys. Rev. 111, 432 (1958)); Ge in Ge, 9.52 against 14.5 eV (−34%, Loferski and Rappaport, Phys. Rev. 111, 432 (1958)); C in diamond, 31.1 against 35 eV (−11%, Phys. Rev. B 14, 3690 (1976)); C in SiC (3C), 18 against 21 eV (−14%, Limoge, C. R. Physique 9, 370 (2008)); As in GaAs, 10.4 against 10 eV (+4%, Barry et al., IEEE Trans. Nucl. Sci. 37, 1726 (1990)); P in InP, 10.4 against 8 eV (+30%, Massarani and Bourgoin, Phys. Rev. B 34, 2470 (1986)); Ga in GaN, 23.7 against 19 eV (+25%, IEEE Trans. Nucl. Sci. (2002)). The median error is 19%, against a pass mark of 25%. Of the 13 pairs whose measured values differ by a factor of 1.5 or more, 11 are in the right order, against a mark of 80%, and the error in their log ratios is 32% of those ratios' size, against a mark of 50%. Our rule for an empty site was changed after InP's first results had been seen. That is 7 of the 14 atoms that were planned, and the rest were left out for their cost and their little use in chips. Indium in InP wasn't among them, as its two measurements disagree (3 to 4 eV, and 6.7), but our 10.4 eV is at least 55% over both, and with 6.7 the pairs' order would just miss its mark. Our damage may be among any element and has to last only a picosecond or less, whereas a measurement is put down to one element, and sees only defects that last far longer.", "crystal_in_r²SCAN": {"name": "SiGe (zinc blende structure)", "axes_in_which_directions_are_indexed_Å": {"a": [5.553, 0.0, 0.0], "b": [0.0, 5.553, 0.0], "c": [0.0, 0.0, 5.553]}, "volume_per_atom_Å³": 21.41, "masses_Da": {"Si": 28.08, "Ge": 72.63}, "shortest_distance_between_the_supercell's_images_Å": 16.2, "the_struck_atom's_bonds_Å": {"Si": [2.4, 2.4, 2.4, 2.4]}, "the_struck_atom's_Bader_charge": -0.37, "mean_Bader_charges": {"Si": 0.37, "Ge": -0.37}}, "direction": {"name": "random direction 6, along [0.17 −1 0.01], 48° from pointing at a bonded neighbour", "unit_vector": [0.166, -0.986, 0.014], "atoms_near_its_line": [{"element": "Si", "ahead_Å": 1.12, "aside_Å": 2.13}, {"element": "Si", "ahead_Å": 1.62, "aside_Å": 1.78}, {"element": "Ge", "ahead_Å": 3.2, "aside_Å": 2.28}, {"element": "Si", "ahead_Å": 4.32, "aside_Å": 1.6}]}, "threshold_displacement_energy_in_r²SCAN": {"for_any_lasting_damage": {"eV": 18.0, "between_eV": [17.2, 18.8]}, "for_a_vacancy_and_an_interstitial": {"eV": 18.0, "between_eV": [17.2, 18.8]}, "about": "Each is the middle of the two kicks that it lies between. The second needs an empty site: one that is left over when as many sites as possible are each given an atom of their own, within 0.8 of their shortest bond, or 0.65 for an atom of another element that has a nearer site. The second is usually sought up to three times the first, or 153 eV. The first also counts switched bonds and swapped atoms, if they cost over 0.5 eV. Either counts damage among any of the crystal's elements, and not only the struck one."}, "kicks_tried_in_r²SCAN": [{"kick_eV": 6.91, "outcome": "no damage: the crystal healed", "farthest_move_of_the_struck_atom_Å": 1.66, "most_kinetic_energy_of_another_atom_eV": 0.9, "fs": 193, "steps": 44, "drift_in_energy_as_percent_of_the_kick": 0.3}, {"kick_eV": 8.29, "outcome": "no damage: the crystal healed", "farthest_move_of_the_struck_atom_Å": 2.05, "most_kinetic_energy_of_another_atom_eV": 1.3, "fs": 363, "steps": 81, "drift_in_energy_as_percent_of_the_kick": 0.1}, {"kick_eV": 9.95, "outcome": "no damage: the crystal healed", "farthest_move_of_the_struck_atom_Å": 2.68, "most_kinetic_energy_of_another_atom_eV": 1.1, "fs": 390, "steps": 86, "drift_in_energy_as_percent_of_the_kick": 0.0}, {"kick_eV": 11.9, "outcome": "no damage: the crystal healed", "farthest_move_of_the_struck_atom_Å": 3.19, "most_kinetic_energy_of_another_atom_eV": 1.2, "fs": 402, "steps": 92, "drift_in_energy_as_percent_of_the_kick": 0.1}, {"kick_eV": 14.3, "outcome": "no damage: the crystal healed", "farthest_move_of_the_struck_atom_Å": 3.55, "most_kinetic_energy_of_another_atom_eV": 1.5, "fs": 487, "steps": 113, "drift_in_energy_as_percent_of_the_kick": 0.0}, {"kick_eV": 17.2, "outcome": "not counted as damage, for its low energy, though 1 Ge and 1 Si stayed out of place", "farthest_move_of_the_struck_atom_Å": 3.79, "most_kinetic_energy_of_another_atom_eV": 1.6, "stored_energy_eV": -0.07, "fs": 956, "steps": 221, "drift_in_energy_as_percent_of_the_kick": 0.3}, {"kick_eV": 18.8, "outcome": "damage (empty sites: 1 Si; atoms between sites or sharing one: 1 Ge; atoms on another element's site: 1 Si)", "farthest_move_of_the_struck_atom_Å": 5.69, "most_kinetic_energy_of_another_atom_eV": 2.3, "stored_energy_eV": 6.86, "fs": 613, "steps": 148, "drift_in_energy_as_percent_of_the_kick": 0.2}, {"kick_eV": 20.6, "outcome": "damage (empty sites: 1 Si; atoms between sites or sharing one: 1 Ge; atoms on another element's site: 1 Si)", "farthest_move_of_the_struck_atom_Å": 6.13, "most_kinetic_energy_of_another_atom_eV": 3.4, "stored_energy_eV": 6.98, "fs": 735, "steps": 177, "drift_in_energy_as_percent_of_the_kick": 0.1}], "course_of_the_weakest_damaging_kick_in_r²SCAN": {"kick_eV": 18.8, "columns": ["fs", "the struck atom's distance from its site, Å", "its kinetic energy, eV", "the cell's potential energy, eV"], "rows": [[6.12, 0.43, 17.69, 1.09], [7.76, 0.54, 17.09, 1.66], [12.87, 0.87, 14.91, 3.47], [18.37, 1.21, 12.9, 4.65], [26.3, 1.65, 11.11, 5.64], [39.11, 2.32, 9.67, 7.39], [58.5, 3.2, 5.51, 10.44], [89.19, 3.87, 0.25, 12.84], [132.49, 3.86, 0.15, 14.77], [196.61, 3.99, 0.21, 13.28], [299.43, 5.17, 1.64, 11.73], [445.98, 5.43, 0.16, 11.93]], "highest_potential_energy": {"eV": 15.21, "as_percent_of_the_kick": 81, "fs": 152.4, "the_struck_atom's_distance_from_its_site_Å": 3.87}, "most_kinetic_energy_of_another_atom": {"element": "Ge", "eV": 2.34, "fs": 93.9}, "closest_approaches_Å": {"Ge–Ge": 2.07, "Ge–Si": 1.94, "Si–Si": 2.23}, "error_of_the_PAW_files_for_two_free_atoms_that_close_as_percent_of_the_kick": {"Ge–Ge": 0.0, "Ge–Si": 0.2}}, "what_it_leaves_in_r²SCAN": {"kick_eV": 18.8, "the_struck_atom_ends": "on another site of its own element, 5.4 Å from its start", "empty_sites": [{"element": "Si", "from_the_struck_atom's_site_Å": 2.4}], "atoms_out_of_place": 2, "those_atoms": [{"atom": "another Ge (number 101)", "moved_Å": 2.74, "nearest_site": "Si", "from_that_site_Å": 2.37, "from_the_nearest_empty_site_or_its_periodic_image_Å": 7.17, "neighbours_Å": [["Si", 2.51], ["Si", 2.52], ["Si", 2.54], ["Si", 2.54], ["Ge", 2.85], ["Ge", 2.86], ["Ge", 2.87], ["Ge", 2.88]]}, {"atom": "another Si (number 126)", "moved_Å": 2.13, "nearest_site": "Ge", "from_that_site_Å": 0.33, "from_the_nearest_empty_site_or_its_periodic_image_Å": 2.13, "neighbours_Å": [["Si", 2.34], ["Si", 2.4], ["Si", 2.41]]}], "atoms_that_took_a_like_atom's_site": 1, "stored_energy_eV": 6.86, "stored_as_percent_of_the_kick": 36}, "energies_by_method": {"about": "Single points in VASP, without spin, on the r²SCAN structures from the kick of 18.8 eV, each less the perfect cell's energy in the same method. They show how far the methods agree on the energies behind the threshold, and aren't thresholds themselves.", "potential_energy_of_its_highest_frame": {"r²SCAN": {"eV": 15.21}, "PBEsol": {"eV": 12.86, "percent_over_r²SCAN": -15.4}, "RPBE": {"eV": 13.5, "percent_over_r²SCAN": -11.2}, "HSE06": {"eV": 15.54, "percent_over_r²SCAN": 2.2}, "with_other_settings": {"r²SCAN on four k-points": {"eV": 15.14, "percent_over_r²SCAN": -0.5}, "r²SCAN at 500 eV, with the PAW files Si_GW, Ge_d_GW": {"eV": 15.17, "percent_over_r²SCAN": -0.2}}, "the_methods_agree_on_its_sign": true}, "energy_stored_in_the_relaxed_damage": {"r²SCAN": {"eV": 6.86}, "PBEsol": {"eV": 5.36, "percent_over_r²SCAN": -21.8}, "RPBE": {"eV": 5.5, "percent_over_r²SCAN": -19.8}, "HSE06": {"eV": 7.11, "percent_over_r²SCAN": 3.7}, "with_other_settings": {"r²SCAN on four k-points": {"eV": 6.91, "percent_over_r²SCAN": 0.7}, "r²SCAN at 500 eV, with the PAW files Si_GW, Ge_d_GW": {"eV": 6.88, "percent_over_r²SCAN": 0.3}}, "the_methods_agree_on_its_sign": true}, "spin": "In r²SCAN, a start from parallel moments on the atoms around the damage finds no lower state with spin."}, "projectiles_from_r²SCAN's_threshold_for_any_damage": {"about": "The least energy with which each could hand a free atom of this element 18.0 eV, in one head-on collision. These aren't a real ion's thresholds: it loses energy on its way in and pushes on several atoms at once, but in a compound can hand on more by way of another element's atom.", "ions_eV": {"H": 333.0, "He": 90.9, "B": 39.9, "F": 27.4, "Ar": 19.7, "As": 18.0, "Xe": 19.6}, "electron_keV": 422.0}, "repeats": [{"method": "RPBE in place of r²SCAN, at its own lattice constants", "about": "Its search began at the main one's two deciding kicks, and has the same steps of 9.5%, so a smaller change may not show. Even two runs of one kick with the same settings can end differently, as tiny differences grow, so a change needn't come from what was altered.", "threshold_for_any_lasting_damage_eV": 15.0, "percent_over_the_main_one": -17, "kicks_that_left_no_damage_eV": [14.3], "kicks_that_left_damage_eV": [15.7, 17.2, 18.8]}], "structures": {"about": "Lengths are in Å, positions are Cartesian, and atoms are counted from 0.", "primitive_cell": {"symbols": ["Si", "Ge"], "cell": [[0.0, 2.7765, 2.7765], [2.7765, 0.0, 2.7765], [2.7765, 2.7765, 0.0]], "positions": [[5.5531, 2.7765, 2.7765], [1.3883, 1.3883, 1.3883]]}, "struck_atom_of_the_primitive_cell": 1, "supercell_in_primitive_vectors": [[-5, 2, 2], [-2, 5, -1], [2, 1, -5]], "struck_atom_of_the_supercell": {"number": 1, "starts_at": [15.271, -9.718, -1.388]}, "supercell_after_the_kick_of_18.8_eV": {"symbols": ["Si", "Ge", "Si", "Ge", "Si", "Ge", "Si", "Ge", "Si", "Ge", "Si", "Ge", "Si", "Ge", "Si", "Ge", "Si", "Ge", "Si", "Ge", "Si", "Ge", "Si", "Ge", "Si", "Ge", "Si", "Ge", "Si", "Ge", "Si", "Ge", "Si", "Ge", "Si", "Ge", "Si", "Ge", "Si", "Ge", "Si", "Ge", "Si", "Ge", "Si", "Ge", "Si", "Ge", "Si", "Ge", "Si", "Ge", "Si", "Ge", "Si", "Ge", "Si", "Ge", "Si", "Ge", "Si", "Ge", "Si", "Ge", "Si", "Ge", "Si", "Ge", "Si", "Ge", "Si", "Ge", "Si", "Ge", "Si", "Ge", "Si", "Ge", "Si", "Ge", "Si", "Ge", "Si", "Ge", "Si", "Ge", "Si", "Ge", "Si", "Ge", "Si", "Ge", "Si", "Ge", "Si", "Ge", "Si", "Ge", "Si", "Ge", "Si", "Ge", "Si", "Ge", "Si", "Ge", "Si", "Ge", "Si", "Ge", "Si", "Ge", "Si", "Ge", "Si", "Ge", "Si", "Ge", "Si", "Ge", "Si", "Ge", "Si", "Ge", "Si", "Ge", "Si", "Ge", "Si", "Ge", "Si", "Ge", "Si", "Ge", "Si", "Ge", "Si", "Ge", "Si", "Ge", "Si", "Ge", "Si", "Ge"], "cell": [[11.1062, -8.3296, -8.3296], [11.1062, -8.3296, 8.3296], [-11.1062, -8.3296, 8.3296]], "positions": [[19.31, -8.41, 0.03], [15.27, -15.15, -1.4], [19.28, -11.07, 2.67], [15.6, -12.32, 1.26], [19.44, -13.88, 5.55], [15.27, -15.28, 4.2], [22.14, -11.12, 5.49], [18.04, -12.5, 4.16], [19.44, -16.66, 8.32], [15.27, -18.05, 6.95], [13.85, -5.58, -2.81], [9.74, -6.94, -4.15], [14.03, -8.42, -0.05], [9.74, -9.72, -1.39], [16.68, -5.58, 0.03], [12.55, -7.0, -1.36], [13.99, -11.16, 2.71], [9.75, -12.49, 1.37], [16.68, -8.33, 2.79], [12.58, -9.73, 1.38], [13.87, -13.88, 5.56], [9.73, -15.27, 4.16], [16.66, -11.1, 5.55], [12.54, -12.48, 4.14], [19.44, -8.32, 5.55], [15.27, -9.71, 4.16], [13.87, -16.65, 8.33], [9.64, -18.06, 6.94], [16.66, -13.87, 8.33], [12.48, -15.27, 6.94], [19.44, -11.11, 8.33], [15.27, -12.48, 6.94], [13.84, -19.46, 11.07], [9.65, -20.8, 9.7], [11.12, -5.59, -0.01], [6.94, -6.93, -1.39], [8.36, -11.1, 2.75], [4.16, -12.5, 1.37], [11.16, -8.34, 2.75], [6.95, -9.73, 1.37], [13.88, -5.57, 2.79], [9.73, -6.96, 1.39], [8.35, -13.9, 5.56], [4.17, -15.28, 4.15], [11.14, -11.11, 5.54], [7.01, -12.55, 4.1], [13.88, -8.34, 5.56], [9.76, -9.72, 4.15], [16.66, -5.55, 5.56], [12.48, -6.95, 4.18], [11.08, -13.9, 8.34], [6.94, -15.28, 6.92], [13.87, -11.09, 8.33], [9.74, -12.49, 6.93], [16.66, -8.34, 8.33], [12.48, -9.7, 6.95], [11.05, -16.67, 11.08], [6.58, -18.16, 9.54], [13.89, -13.85, 11.09], [9.65, -15.3, 9.69], [5.57, -8.32, 2.73], [1.36, -9.71, 1.37], [8.34, -5.56, 2.77], [4.16, -6.93, 1.38], [11.06, -2.77, 2.81], [6.95, -4.16, 1.4], [5.62, -11.17, 5.49], [1.36, -12.5, 4.15], [8.37, -8.31, 5.52], [4.16, -9.72, 4.07], [11.09, -5.54, 5.56], [6.95, -6.96, 4.14], [8.38, -11.13, 8.37], [4.16, -12.58, 6.94], [11.08, -8.3, 8.33], [7.04, -9.71, 6.95], [13.87, -5.56, 8.32], [9.67, -6.89, 6.96], [8.34, -13.89, 11.12], [4.16, -15.29, 9.74], [11.15, -11.1, 11.14], [6.95, -12.5, 9.73], [13.88, -8.33, 11.1], [9.75, -9.71, 9.75], [11.14, -13.83, 13.91], [6.94, -15.26, 12.51], [5.56, -2.77, 2.78], [1.37, -4.16, 1.38], [8.32, 0.01, 2.78], [4.16, -1.39, 1.39], [2.7, -8.26, 5.49], [-1.48, -9.73, 4.1], [5.62, -5.53, 5.52], [1.31, -6.87, 4.09], [8.21, -2.82, 5.62], [4.18, -4.16, 4.18], [2.7, -11.17, 8.38], [-1.39, -12.51, 6.95], [5.63, -8.24, 8.4], [1.28, -9.72, 6.92], [8.21, -5.44, 8.27], [4.17, -9.68, 6.95], [11.06, -2.77, 8.32], [6.61, -3.98, 7.07], [5.57, -11.12, 11.14], [1.31, -12.55, 9.79], [8.35, -8.33, 11.12], [4.15, -9.71, 9.81], [11.06, -5.54, 11.08], [7.01, -6.84, 9.8], [8.34, -11.1, 13.89], [4.15, -12.5, 12.51], [11.14, -8.34, 13.89], [6.95, -9.7, 12.51], [8.34, -13.87, 16.66], [4.16, -15.28, 15.27], [5.54, 2.77, 2.75], [1.37, 1.4, 1.39], [2.95, -2.71, 5.67], [-1.37, -4.15, 4.17], [5.53, -0.01, 5.56], [1.47, -1.4, 4.22], [0.0, -8.28, 8.36], [-4.16, -9.72, 6.94], [2.88, -5.44, 8.42], [-1.37, -6.92, 6.93], [4.47, -1.46, 7.06], [1.48, -4.13, 6.96], [2.74, -8.3, 11.15], [-1.4, -9.71, 9.72], [5.5, -5.53, 11.13], [1.43, -6.9, 9.71], [2.77, -11.11, 13.89], [-1.45, -12.48, 12.54], [5.55, -8.33, 13.9], [1.36, -9.73, 12.52], [5.55, -11.11, 16.65], [1.37, -12.49, 15.28], [0.05, -2.76, 8.33], [-4.16, -4.16, 6.94], [0.02, -5.54, 11.11], [-4.16, -6.94, 9.7], [-0.04, -8.34, 13.91], [-4.17, -9.71, 12.5]]}}, "run_times": ["r²SCAN relaxation of the crystal's own cell in VASP (2 atoms): 33 s on 16 vCPUs (AMD EPYC).", "r²SCAN relaxation in VASP (144 atoms): 229 s on 32 vCPUs (AMD EPYC).", "a leg of a r²SCAN trajectory in VASP, 14 runs (144 atoms): 369 to 3,676 s each on 32 vCPUs (AMD EPYC, Intel Xeon).", "r²SCAN relaxation after a trajectory, in VASP, 3 runs (144 atoms): 330 to 1,545 s each on 32 vCPUs (AMD EPYC, Intel Xeon).", "single points in VASP (r²SCAN, PBEsol, RPBE), 3 runs (144 atoms): 121 to 231 s each on 32 vCPUs (AMD EPYC).", "single point in VASP (r²SCAN), 7 runs (144 atoms): 180 to 550 s each on 32 vCPUs (AMD EPYC, Intel Xeon).", "single points in VASP (r²SCAN, HSE06), 3 runs (144 atoms): 935 to 1,651 s each on 32 vCPUs (AMD EPYC, Intel Xeon).", "r²SCAN single point in VASP, with Bader's charges by critic2 (144 atoms): 173 s on 32 vCPUs (AMD EPYC).", "RPBE relaxation of the crystal's own cell in VASP (2 atoms): 17 s on 16 vCPUs (AMD EPYC).", "RPBE relaxation in VASP (144 atoms): 148 s on 32 vCPUs (AMD EPYC).", "a leg of a RPBE trajectory in VASP, 5 runs (144 atoms): 217 to 3,631 s each on 32 vCPUs (AMD EPYC, Intel Xeon).", "RPBE relaxation after a trajectory, in VASP, 4 runs (144 atoms): 129 to 170 s each on 32 vCPUs (AMD EPYC, Intel Xeon)."]}